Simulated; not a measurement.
{"formula": "LaCu2P2", "space_group": "P-3m1", "property": "optical response and colour of a metal", "method": {"name": "r²SCAN", "program": "dft", "known_error": "In our tests on 21 metals, its reflectance near 633 nm missed the measured one by 4 percentage points in the median, but by 19 to 28 in copper, TiN and AuAl₂, and in an earlier test by 38 in VN."}, "notes": ["The spectrum is that of independent particles, without local fields or spin–orbit coupling. The free electrons' damping isn't calculated, but taken as 0.1 eV. The transitions between bands are smeared by 0.1 eV, and their lifetimes, which would smooth peaks and dips, are left out.", "A reflectance is a flat surface's at normal incidence, and the colour is that of its mirror reflection in daylight. They and ε are means over polarisations. The film is free-standing and has that mean ε, and the sunlight is AM1.5G. The sphere is far smaller than the wavelength, and a value for a range is a mean over photon energy. The dip is the lowest clear local minimum from 390 to 750 nm, and its place is only rough.", "r²SCAN puts the filled d bands of Cu too high, so any transitions from them begin too low, in a true metal by some tenths of an eV. r²SCAN misplaces the f levels of La, so the transitions from or to them are unreliable.", "The lowest plasmon is taken as the first energy at which ε₁ rises through zero with an ε₂ under 2, or under 5 if that zero is sharp. The strongest peak of energy loss can lie far higher. Over 8 eV ε₁ often grazes zero, so the plasmon can be many eV wide, and another zero could have counted. Its energy hasn't been tested against measurement."], "caution": "The crystal's structure or ground state is in some doubt; see the notes after the results.", "structure": {"cell": {"a": 3.978, "c": 6.723}, "sites": [["La", "1a", 0, 0, 0], ["Cu", "2d", "1/3", "2/3", 0.3704], ["P", "2d", "1/3", "2/3", 0.7191]], "relaxed_in": "r²SCAN", "starting_structure": "a calculated one from the Alexandria database"}, "values": {"unscreened_plasma_energy_of_free_electrons_eV": 4.12, "least_unscreened_plasma_energy_over_polarisations_eV": 3.98, "polarisation_of_plasmon_and_onset": "none, as they are those of the mean ε", "lowest_plasmon_eV": 15.5, "interband_onset_eV": null, "reflectance_percent": {"450 nm": 37, "550 nm": 34, "633 nm": 32, "650 nm": 32}, "permittivity_at_633_nm": {"ε1": 4.6, "ε2": 8.1}, "dip_in_reflectance": {"wavelength_nm": 660, "reflectance_percent": 32}, "interband_ε2": {"0.5 eV": 19, "0.75 eV": 8.8, "1 eV": 11, "1.25 eV": 11, "1.5 eV": 9.8, "2 eV": 8.1, "3 eV": 10, "5 eV": 9.1}, "colour_CIELAB": {"L*": 65, "a*": -1, "b*": -3, "C*": 3}, "sunlight_absorbed_by_an_opaque_piece_percent": 55, "daylight_through_a_10_nm_film_percent": 44, "width_of_hyperbolic_range_eV": 0.0, "absorption_of_a_small_sphere_in_water_um2_per_um3": {"400 to 700 nm": 15, "700 to 1350 nm": 12}, "mean_interband_ε2_from_800_to_2500_nm": 11}, "ground_state": {"method": "r²SCAN", "program": "dft", "energy_above_hull_meV_per_atom": 33, "magnetic_order": "none"}, "notes_on_the_results": {"notes": ["The free electrons' plasma energy is 4.12 eV (4.2 across c and 4.0 along c). The mean ε₁ first rises through zero at 1.42 eV, but with an ε₂ of 11 that is too damped to count as a plasmon. The lowest zero that is sharp, or has little loss, is the plasmon at 15.50 eV.", "Up to 8 eV, the mean ε₂ of the transitions between bands has a local peak of 10 at 3.2 eV. It is already over 1 at 0.3 eV, the lowest energy that is looked at, so no onset is given. A clear window, in which it stays under 1 just above the plasmon, is looked for only where the plasmon lies under 5 eV.", "At 633 nm, by axis, ε is 5.1 + 6.5i across c and 3.7 + 11i along c. Depending on the polarisation, it reflects 28% across c and 40% along c, a contrast of 11 points by the unrounded values.", "Between 0.5 and 5 eV, a small sphere of it in water absorbs with its most prominent peak at 1.60 eV, where its cross-section for each volume is 17 μm² per μm³ and ε is −0.06 + 7.2i for the polarisation that absorbs most. By 5 eV that cross-section has risen further, to 43. The sphere's plasmon needs ε₁ near −3.5 and a small ε₂.", "From 0.93 eV to 1.60 eV, ε₁ is negative for one polarisation and positive for another, and that is the widest of several such stretches. But to count as hyperbolic it has to be larger in size than ε₂ in both, and no such range is 0.05 eV wide. Within that stretch it comes nearest at 1.37 eV, where ε is −1.7 + 9.3i across c and 2.5 + 15i along c.", "The remaining notes are on the crystal's structure and ground state.", "Another structure of this formula, one from Alexandria in space group I4/mmm, lies 33 meV per atom below the crystal."]}, "run_times": {"this_property": ["r²SCAN single point with independent-particle optics (5 atoms, 847 k-points, 70 bands, k·p interpolation between the k-points): 70 s on 4 vCPUs (Intel Xeon)."]}}